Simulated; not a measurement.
{"material": "ZrO2 with Bi on 12.5% of the cation sites and compensating vacancies on 3.12% of the O sites, stress-free", "series": ["ZrO2 with 4 X on cation sites and 2 anion vacancies, in a cell of 32 formula units, stress-free: the element X changes", "Fluorite oxides with 4 Bi on cation sites and 2 anion vacancies, in a cell of 32 formula units, stress-free: the host changes", "ZrO2 with 2n Bi on cation sites and n anion vacancies, in a cell of 32 formula units, stress-free: the number n changes"], "method": "Plane-wave PAW DFT in our DFT code, with static nuclei, in a neutral periodic cell of 32 formula units, Zr28Bi4O62. Structures were searched with the learned potential PET-MAD, which also proposed the steps, and relaxed on r²SCAN+rVV10's forces at the k-point (¼, ¼, ¼). Values in r²SCAN, PBEsol and LDA are each relaxed again in that functional, on its own lattice, and HSE06's are single points on the r²SCAN+rVV10 structures. Energies, gaps and charges are taken on four k-points that include Γ, after a search for lower electronic states, which also tries spin in the main method, and in the others if the gap is narrow. A gap is between the last filled and the first empty level there, a defect's included. The smooth cutoff is centred at 570 eV, or 510 eV in HSE06. The cell's edges are free and its angles held, but for the monoclinic phase's own. The polar phase's long axis is a, its polar and spacer layers alternate along b, and its polar axis is c. Space groups are those of the pure oxides. Each phase was tested for a plateau by relaxing its atoms further, towards 0.001 eV/Å, and then its cell if they moved, and any fall of over 0.5 meV per formula unit was kept. The cations are in one fixed quasi-random arrangement. Coordinations are Hoppe's effective ones, with their weighted bond lengths. PET-MAD tried each compensating vacancy or guest anion on each site in turn, separately in each stress-free phase. With several such vacancies that reaches only a few of their arrangements, so a phase's lowest one may lie several to tens of meV per formula unit under the one that is given. The search for the tetragonal phase leans against forms in which Hf and Zr lose their eighth bond, and of two searches for a sevenfold phase, one that keeps it whole is preferred to one that half collapses. Two cells' levels are lined up by the mean electrostatic potential at their O atoms. There is no vibrational, surface or interface energy.", "known_errors": ["The checks against measurements give mean differences, for r²SCAN+rVV10 unless another method is named. Our marks were set beforehand. A value's is in brackets, and changes between compositions or stresses have to be within 50% of their size, with 80% going the right way.", "The polar phase's lattice constants, against measured ones of HfO2 with Ce, Y or Zr and of ZrO2: 0.6% off on 16 values (mark 1%). This met our marks.", "The HSE06 gap, against a film of Hf0.5Zr0.5O2: 6% too high on 1 value (mark 10%). This met our marks.", "The tetragonal phase's energy over the monoclinic's at 0 K, against the heats of that change in hot HfO2 and ZrO2: 28% too high on 2 values (mark 30%); the change is 98% off. This missed our marks.", "Whether the dopants with which one lab found a high remanent polarisation (Y, La, Sr, Ba, Nd, Sm and Er) favour polar over monoclinic HfO2, at 6.25%, more than those with a low one (Al, Ga, In, Mg, Co and Ni): 42 of 42 pairs go the right way. This met our marks. The order within either group wasn't tested.", "Which way HfO2's phases move with more Y, Sr, Ba, Mg or Ce, against experiment: 5 of 6 go the right way. This met our marks. The wrong one is Mg's.", "Other dopants weren't checked, nor the effects of vacancies or strain.", "VASP's r²SCAN+rVV10 differs by 6% on 23 energies (of 36 meV per formula unit on average).", "In undoped crystals, on 33 energies (of 47 meV per formula unit on average), the differences from the RPA are 6% for r²SCAN+rVV10, 33% for r²SCAN, 13% for PBEsol, 35% for LDA and 50% for HSE06.", "A doped cell's stress-free phases are searched twice, the second time harder. So a lower form may remain.", "Another quasi-random arrangement of the dopants changed 84 energies between phases by 24% on average, and 28 meV per formula unit at most."], "doubts": ["Some of these results are doubtful; see the notes after them."], "energy_over_the_polar_phase_meV_per_formula_unit": {"monoclinic (P2₁/c)": {"r²SCAN+rVV10": -4.3, "r²SCAN": -20.5, "PBEsol": -21.0, "LDA": -6.7, "HSE06": -36.9, "methods_agree_on_the_sign": "yes"}, "antipolar orthorhombic (Pbca)": {"r²SCAN+rVV10": 1.4, "r²SCAN": 7.2, "PBEsol": 1.0, "LDA": -3.6, "HSE06": 11.1, "methods_agree_on_the_sign": "no"}, "tetragonal (P4₂/nmc)": {"r²SCAN+rVV10": -24.7, "r²SCAN": -17.1, "PBEsol": -24.2, "LDA": -41.6, "HSE06": -16.2, "methods_agree_on_the_sign": "yes"}}, "lowest_of_these": {"r²SCAN+rVV10": "tetragonal", "r²SCAN": "monoclinic", "PBEsol": "tetragonal", "LDA": "tetragonal", "HSE06": "monoclinic"}, "r²SCAN+rVV10_over_the_polar_phase_in_two_other_quasi_random_arrangements_searched_once_meV_per_formula_unit": [{"monoclinic": -11.3, "antipolar": -8.2, "tetragonal": -5.2}, {"monoclinic": -27.6, "antipolar": -12.8, "tetragonal": -17.9}], "changes": {"from": "ZrO2, stress-free", "the monoclinic (P2₁/c) phase's energy over the polar phase's, in meV per formula unit": {"r²SCAN+rVV10": 29.9, "r²SCAN": 29.9, "PBEsol": 31.7, "LDA": 32.8, "HSE06": 25.8, "methods_agree_on_the_sign": "yes"}, "the antipolar orthorhombic (Pbca) phase's energy over the polar phase's, in meV per formula unit": {"r²SCAN+rVV10": 15.2, "r²SCAN": 17.2, "PBEsol": 12.2, "LDA": 9.6, "HSE06": 18.5, "methods_agree_on_the_sign": "yes"}, "the tetragonal (P4₂/nmc) phase's energy over the polar phase's, in meV per formula unit": {"r²SCAN+rVV10": -51.5, "r²SCAN": -47.5, "PBEsol": -50.2, "LDA": -51.7, "HSE06": -47.9, "methods_agree_on_the_sign": "yes"}, "the polar phase's gap, in eV": {"r²SCAN+rVV10": -1.55, "r²SCAN": -1.45, "PBEsol": -1.4, "LDA": -1.52, "HSE06": -1.93, "methods_agree_on_the_sign": "yes"}, "the polar phase's last filled and first empty levels, in eV": {"HSE06": [0.97, -0.96]}}, "phases": {"polar orthorhombic (Pca2₁)": {"search": "PET-MAD relaxed 211 starts, of which 175 kept this phase, and r²SCAN+rVV10 refined 9.", "r²SCAN+rVV10": {"a_b_c_A": [5.347, 5.113, 5.136], "volume_per_cation_site_A3": 35.1, "by_element": {"Bi": {"coordination": 5.6, "bond_A": 2.287, "bader_charge_e": 1.97}, "Zr": {"coordination": 6.4, "bond_A": 2.136, "bader_charge_e": 2.68}, "O": {"coordination": 3.2, "bond_A": 2.146, "bader_charge_e": -1.34}}, "mean_anion_shifts_from_fluorite_A": {"tetragonal_along_a": 0.381, "polar_along_c": 0.248, "antipolar_along_c": 0.267}, "rms_shift_from_the_pure_phase_A": 0.17}, "r²SCAN": {"a_b_c_A": [5.369, 5.126, 5.153]}, "PBEsol": {"a_b_c_A": [5.332, 5.104, 5.127]}, "LDA": {"a_b_c_A": [5.281, 5.067, 5.085]}, "gap_eV": {"r²SCAN+rVV10": 2.85, "r²SCAN": 2.95, "PBEsol": 2.47, "LDA": 2.38, "HSE06": 3.59}, "lowest_sites_found": [{"what": "anion vacancy", "bonded_sites": ["Bi", "Zr", "Zr"], "nearest_dopant_A": 2.1, "nearest_vacancy_A": 5.4}, {"what": "anion vacancy", "bonded_sites": ["Bi", "Bi", "Zr", "Zr"], "nearest_dopant_A": 2.1, "nearest_vacancy_A": 5.4}]}, "monoclinic (P2₁/c)": {"search": "PET-MAD relaxed 171 starts, of which 171 kept this phase, and r²SCAN+rVV10 refined 15.", "r²SCAN+rVV10": {"a_b_c_A": [5.422, 5.223, 5.196], "angles_deg": [90.0, 90.0, 98.6], "volume_per_cation_site_A3": 36.37, "by_element": {"Bi": {"coordination": 5.2, "bond_A": 2.259, "bader_charge_e": 1.97}, "Zr": {"coordination": 6.4, "bond_A": 2.133, "bader_charge_e": 2.68}, "O": {"coordination": 3.3, "bond_A": 2.145, "bader_charge_e": -1.34}}}, "r²SCAN": {"a_b_c_A": [5.438, 5.241, 5.214], "angles_deg": [90.0, 90.0, 98.8]}, "PBEsol": {"a_b_c_A": [5.407, 5.219, 5.204], "angles_deg": [90.0, 90.0, 99.2]}, "LDA": {"a_b_c_A": [5.361, 5.178, 5.16], "angles_deg": [90.0, 90.0, 99.1]}, "gap_eV": {"r²SCAN+rVV10": 2.88, "r²SCAN": 2.93, "PBEsol": 2.47, "LDA": 2.43, "HSE06": 3.6}, "last_filled_and_first_empty_levels'_shifts_from_the_polar_phase_eV": {"HSE06": [0.15, 0.16]}, "lowest_sites_found": [{"what": "anion vacancy", "bonded_sites": ["Bi", "Bi", "Zr", "Zr"], "nearest_dopant_A": 2.2, "nearest_vacancy_A": 2.7}, {"what": "anion vacancy", "bonded_sites": ["Bi", "Bi", "Zr", "Zr"], "nearest_dopant_A": 2.2, "nearest_vacancy_A": 2.7}]}, "antipolar orthorhombic (Pbca)": {"search": "PET-MAD relaxed 171 starts, of which 169 kept this phase, and r²SCAN+rVV10 refined 18.", "r²SCAN+rVV10": {"a_b_c_A": [5.298, 5.084, 5.155], "volume_per_cation_site_A3": 34.71, "by_element": {"Bi": {"coordination": 5.9, "bond_A": 2.307, "bader_charge_e": 1.98}, "Zr": {"coordination": 6.6, "bond_A": 2.145, "bader_charge_e": 2.68}, "O": {"coordination": 3.3, "bond_A": 2.155, "bader_charge_e": -1.34}}}, "r²SCAN": {"a_b_c_A": [5.309, 5.099, 5.171]}, "PBEsol": {"a_b_c_A": [5.286, 5.077, 5.145]}, "LDA": {"a_b_c_A": [5.245, 5.04, 5.102]}, "gap_eV": {"r²SCAN+rVV10": 2.88, "r²SCAN": 2.97, "PBEsol": 2.53, "LDA": 2.46, "HSE06": 3.64}, "last_filled_and_first_empty_levels'_shifts_from_the_polar_phase_eV": {"HSE06": [0.05, 0.09]}, "lowest_sites_found": [{"what": "anion vacancy", "bonded_sites": ["Bi", "Zr", "Zr"], "nearest_dopant_A": 2.0, "nearest_vacancy_A": 6.4}, {"what": "anion vacancy", "bonded_sites": ["Bi", "Bi", "Zr", "Zr"], "nearest_dopant_A": 2.2, "nearest_vacancy_A": 6.4}]}, "tetragonal (P4₂/nmc)": {"search": "PET-MAD relaxed 179 starts, of which 176 kept this phase, and r²SCAN+rVV10 refined 11.", "r²SCAN+rVV10": {"a_b_c_A": [5.243, 5.136, 5.124], "volume_per_cation_site_A3": 34.49, "by_element": {"Bi": {"coordination": 5.8, "bond_A": 2.298, "bader_charge_e": 1.98}, "Zr": {"coordination": 6.6, "bond_A": 2.151, "bader_charge_e": 2.69}, "O": {"coordination": 3.3, "bond_A": 2.161, "bader_charge_e": -1.34}}, "rms_shift_from_the_pure_phase_A": 0.25, "share_of_Hf_and_Zr_with_eight_bonds_of_those_that_vacancies_allow": 0.76}, "r²SCAN": {"a_b_c_A": [5.269, 5.147, 5.136]}, "PBEsol": {"a_b_c_A": [5.221, 5.126, 5.114]}, "LDA": {"a_b_c_A": [5.16, 5.088, 5.076]}, "gap_eV": {"r²SCAN+rVV10": 3.58, "r²SCAN": 3.63, "PBEsol": 3.16, "LDA": 3.16, "HSE06": 4.37}, "last_filled_and_first_empty_levels'_shifts_from_the_polar_phase_eV": {"HSE06": [-0.27, 0.51]}, "lowest_sites_found": [{"what": "anion vacancy", "bonded_sites": ["Bi", "Zr", "Zr", "Zr"], "nearest_dopant_A": 2.1, "nearest_vacancy_A": 6.5}, {"what": "anion vacancy", "bonded_sites": ["Bi", "Bi", "Zr", "Zr"], "nearest_dopant_A": 2.1, "nearest_vacancy_A": 6.5}]}, "non-polar orthorhombic (Pbcn)": {"search": "PET-MAD relaxed 411 starts, of which 61 kept this phase, and r²SCAN+rVV10 refined 3.", "not_found": "In r²SCAN+rVV10 it relaxed to a structure nearer to the tetragonal phase. It ended 0.24 Å rms from the pure tetragonal phase, with 0 atoms over 0.7 Å from its sites, and 13% of the way to the antipolar phase. That end lies at +2.2 meV per formula unit from the polar phase."}}, "r²SCAN+rVV10_structure_of_the_polar_phase": {"cell_A": [[10.694, 0.0, 0.0], [0.0, 10.225, 0.0], [0.0, 0.0, 10.273]], "fractional_positions": {"Bi": "0.0110 0.0038 0.0052; 0.2354 0.5030 0.2527; 0.5164 0.5044 0.5083; 0.4877 0.7460 0.7434", "Zr": "0.0137 0.0131 0.4934; 0.9796 0.2485 0.2526; 0.9797 0.2407 0.7513; 0.0080 0.5105 0.0012; 0.0195 0.5057 0.5027; 0.9829 0.7417 0.2478; 0.9894 0.7518 0.7567; 0.2364 0.0169 0.2454; 0.2343 0.0076 0.7404; 0.2614 0.2319 0.9827; 0.2661 0.2381 0.4974; 0.2262 0.4915 0.7633; 0.2660 0.7405 0.9951; 0.2580 0.7583 0.4884; 0.5149 0.0068 0.0024; 0.5166 0.0071 0.5005; 0.5011 0.2370 0.2561; 0.4858 0.2388 0.7531; 0.5130 0.5096 0.9947; 0.4873 0.7444 0.2484; 0.7383 0.0056 0.2520; 0.7346 0.0112 0.7503; 0.7608 0.2434 0.0050; 0.7675 0.2416 0.5012; 0.7319 0.5150 0.2507; 0.7413 0.5014 0.7596; 0.7606 0.7399 0.9972; 0.7745 0.7440 0.5009", "O": "0.1461 0.1627 0.1300; 0.1124 0.1479 0.3720; 0.1350 0.1394 0.6177; 0.1272 0.1556 0.8597; 0.0478 0.4146 0.1805; 0.1756 0.4012 0.4358; 0.0648 0.4052 0.6837; 0.1775 0.4072 0.9456; 0.1311 0.6538 0.1202; 0.1096 0.6421 0.3743; 0.1843 0.6222 0.6182; 0.1090 0.6348 0.8703; 0.0717 0.9104 0.1899; 0.1804 0.9178 0.4182; 0.0708 0.9025 0.6616; 0.1827 0.8932 0.9021; 0.3874 0.1386 0.1226; 0.3676 0.1047 0.3717; 0.3874 0.1139 0.6213; 0.3657 0.0982 0.8715; 0.4157 0.3421 0.4021; 0.3237 0.3481 0.6697; 0.4208 0.3435 0.9272; 0.3958 0.6255 0.1122; 0.3555 0.6321 0.3678; 0.3579 0.6001 0.8690; 0.3230 0.8628 0.1588; 0.4336 0.8481 0.4247; 0.3168 0.8524 0.6567; 0.4340 0.8429 0.9211; 0.6379 0.1388 0.1286; 0.6180 0.1398 0.3791; 0.6381 0.1519 0.6284; 0.6081 0.1446 0.8819; 0.5479 0.4084 0.1723; 0.6708 0.3999 0.4205; 0.5706 0.4062 0.7009; 0.6795 0.4082 0.9363; 0.6359 0.6411 0.1253; 0.6183 0.6513 0.3711; 0.6729 0.6247 0.6213; 0.6203 0.6419 0.8786; 0.5689 0.9115 0.1787; 0.6849 0.9088 0.4306; 0.5697 0.9253 0.6789; 0.6797 0.9113 0.9287; 0.8780 0.1176 0.1342; 0.8639 0.1091 0.3785; 0.8867 0.1084 0.6247; 0.8521 0.1214 0.8695; 0.8057 0.3463 0.1820; 0.9274 0.3456 0.4287; 0.8219 0.3476 0.6693; 0.9276 0.3451 0.9261; 0.8806 0.6108 0.1246; 0.8634 0.6058 0.3749; 0.9179 0.6248 0.6228; 0.8636 0.6044 0.8759; 0.8196 0.8461 0.1730; 0.9339 0.8453 0.4213; 0.8182 0.8475 0.6789; 0.9222 0.8311 0.9248"}}, "notes_on_the_results": {"doubts": ["The cell that is listed as the monoclinic phase is strongly distorted, and lies 26% of the way to the tetragonal phase."]}, "run_times": ["one phase's search with PET-MAD, and its r²SCAN+rVV10 relaxations in our DFT code, 20 runs (94 atoms): 908 to 4,032 s each on 8 vCPUs (AMD EPYC, Intel Xeon).", "tighter r²SCAN+rVV10 relaxations of the phases in our DFT code, 12 runs (94 atoms): 51 to 232 s each on 8 vCPUs (AMD EPYC, Intel Xeon).", "r²SCAN+rVV10 single points in our DFT code, with a search for lower electronic states and Bader charges (94 atoms): 703 s on 16 vCPUs (AMD EPYC).", "the phases, bands and saddle relaxed again in r²SCAN, in our DFT code, with steps from PET-MAD (94 atoms): 827 s on 8 vCPUs (AMD EPYC).", "tighter r²SCAN relaxations of the phases in our DFT code (94 atoms): 463 s on 8 vCPUs (Intel Xeon).", "r²SCAN single points in our DFT code, with a search for lower electronic states (94 atoms): 393 s on 16 vCPUs (AMD EPYC).", "the phases, bands and saddle relaxed again in PBEsol, in our DFT code, with steps from PET-MAD (94 atoms): 556 s on 8 vCPUs (AMD EPYC).", "tighter PBEsol relaxations of the phases in our DFT code (94 atoms): 335 s on 8 vCPUs (Intel Xeon).", "PBEsol single points in our DFT code, with a search for lower electronic states (94 atoms): 84 s on 16 vCPUs (AMD EPYC).", "the phases, bands and saddle relaxed again in LDA, in our DFT code, with steps from PET-MAD (94 atoms): 760 s on 8 vCPUs (AMD EPYC).", "tighter LDA relaxations of the phases in our DFT code (94 atoms): 119 s on 8 vCPUs (AMD EPYC).", "LDA single points in our DFT code, with a search for lower electronic states (94 atoms): 83 s on 16 vCPUs (AMD EPYC).", "HSE06 single points in our DFT code, with a search for lower electronic states (94 atoms): 49 s on one H200.", "r²SCAN+rVV10 single points in our DFT code, with a search for lower electronic states, 2 runs (94 atoms): 129 to 164 s each on 16 vCPUs (AMD EPYC)."]}